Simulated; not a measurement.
{"step": "cyclo[C(O)CCCHCHCH]* → CCCHCHCHCO*", "face": "Ir(100)", "about": "Part of a network of reactions for the thermal atomic layer deposition of Ir on itself. The slab was cut from the crystal at rev-vdW-DF2's lattice (a = 3.859 Å), and is 7.7 Å thick, with its lowest 60% of atoms held. In rev-vdW-DF2 its surface energy is 22% above that of the lowest face that was tried, (111). In rev-vdW-DF2's tests of this slab with Cl, CO and an adatom, a finer k-mesh than the energies' moved an energy of adsorption by up to 0.009 eV (0.5%), a wider cell (where the site was the same) by 0.02 eV (0.9%), and more held layers by 0.06 eV (3.3%), where the percentages are of those energies' mean size. This face is as it was cut. A real clean Ir(100) takes on a denser, nearly hexagonal top layer, which many adsorbates undo, and which wasn't calculated.", "method": "Plane-wave PAW DFT in our DFT code. rev-vdW-DF2 made the structures and vibrations, from starts that learned potentials proposed, and r²SCAN+rVV10, optB88-vdW and RPBE are single points on those structures. optB88-vdW is close kin to rev-vdW-DF2, so their agreement shows little, and RPBE has no dispersion, so it binds large fragments too weakly. A star marks what is adsorbed. Each fragment is alone in its cell on a clean face, where a film that grows is crowded and rough. Energies are electronic, with no zero-point energy unless they say so. The slab is Ir80, with its lowest 48 atoms held, in a cell of 1.19 nm² by 25 Å, with a dipole correction. Its k-mesh is 2×2 shifted for structures and 3×3 shifted for energies, which are extrapolated from a Gaussian smearing of 0.2 eV. Each energy had a search for lower electronic states. rev-vdW-DF2's also tested for a magnet, and the other methods have spin only where it found one. Wavenumbers are with the slab held still, so by the reduced mass the stretch of a bond to one of its atoms is too low, by up to about half where that atom is much the lighter. Reactants and products are each at their lowest found, and apart, from runs that aren't among those timed here. Atoms count as bonded within 1.22 times the sum of their covalent radii plus 0.1 Å, and hollows of different stacking aren't told apart.", "search": "The learned potential PET-MAD began 18 scans and 40 guesses with the bonds half made, and refined the lowest, which it also tried at 24 other places. Another learned potential climbed from 32 copies of the lowest tops. DFT tried 1 of the lowest paths, and a lower one may exist. Moves between sites and conformers are taken to be faster than the step. One calculator jumped between all these structures, which is the likely cause of any warning on its trajectory's energy.", "known_errors": ["Against 15 barriers of small molecules on Ru, Rh, Ir and NiAl, derived from measurements (three are those of functionals that match molecular beams, one of them RPBE), the mean absolute error was 0.41 eV (46% of the mean size) in rev-vdW-DF2, 0.50 (55%) in r²SCAN+rVV10, 0.35 (39%) in optB88-vdW and 0.16 (18%) in RPBE. On average rev-vdW-DF2 put the 7 from the gas 0.56 eV (77%) too low, the 5 splittings on the surface 0.29 eV (31%) too low and the 3 recombinations 0.28 eV (22%) too high. In rev-vdW-DF2, 29 differences between them of over 0.2 eV (0.87 on average) were 58% off, and 86% had the right sign. So rev-vdW-DF2 missed our pass mark (0.2 eV and 25%, with differences under 50% off and 85% right in sign). RPBE met it. Trends between faces are barely tested. No measured case had a halogen, a precursor or a large ligand, or was on Mo or a silicide.", "A random 162 steps were searched again on PET-MAD alone, about three times as hard and from another seed. In rev-vdW-DF2 its top was over 0.1 eV lower (about 14% of a typical barrier) in 24, and that much higher in 11. Only 10 of the lower ones were converged saddles that lead to the products, and those were at most 0.5 eV lower.", "As a test of the program alone, VASP made r²SCAN+rVV10 single points on the same structures for 1099 steps of smaller fragments without spin. Its barriers differed from our DFT code's by a mean 0.004 eV (0.6% of their mean size), and by at most 0.03."], "outcome": "The top is a saddle that was converged on DFT's forces, with a negative curvature along its mode. DFT relaxations from its two sides gave the structures before and after it. Those could stop at 0.05 eV/Å, so either may be a shelf and no true minimum.", "top_above_the_reactants_eV": {"rev-vdW-DF2": 0.74, "r²SCAN+rVV10": 0.78, "optB88-vdW": 0.74, "RPBE": 0.7, "range": "0.08 eV, 11% of their mean size (0.04 eV without RPBE)"}, "reaction_energy_eV": {"rev-vdW-DF2": -0.73, "r²SCAN+rVV10": -0.91, "optB88-vdW": -0.56, "RPBE": -0.45, "range": "0.46 eV, 69% of their mean size (0.35 eV without RPBE)", "signs": "agree"}, "rates": {"about": "By transition-state theory, at kT/h over the highest in free energy of the top and the two sides, with no tunnelling, diffusion or count of equivalent paths. Where two fragments meet, a constant is per site, and is to be multiplied by both coverages. The adsorbate's atoms vibrate harmonically on a rigid slab, with imaginary modes and those under 50 cm⁻¹ raised to that, which understates the entropy of what is loosely bound.", "°C": [200, 300, 400], "forward": {"rev-vdW-DF2_zero_point_change_to_the_top_eV": -0.06, "rev-vdW-DF2_prefactor_over_the_top_at_300_°C_per_s": "8.8e+12", "log10_rate_constant_per_s": {"rev-vdW-DF2": [5.6, 6.9, 7.9], "r²SCAN+rVV10": [5.2, 6.6, 7.6], "optB88-vdW": [5.6, 6.9, 7.9], "RPBE": [6.1, 7.3, 8.2], "range": [0.9, 0.7, 0.6], "range_without_RPBE": [0.4, 0.3, 0.3]}}, "backward": {"rev-vdW-DF2_zero_point_change_to_the_top_eV": 0.0, "rev-vdW-DF2_prefactor_over_the_top_at_300_°C_per_s": "2.6e+13", "log10_rate_constant_per_s": {"rev-vdW-DF2": [-2.2, 0.6, 2.5], "r²SCAN+rVV10": [-4.6, -1.4, 0.8], "optB88-vdW": [-0.5, 2.0, 3.7], "RPBE": [1.2, 3.4, 4.9], "range": [5.8, 4.8, 4.1], "range_without_RPBE": [4.1, 3.4, 2.9]}}}, "in_rev-vdW-DF2": {"apart": {"cyclo[C(O)CCCHCHCH]*": "O to 1 Ir; C to 1 Ir (×2); C to 2 Ir (×2)", "CCCHCHCHCO*": "C to 2 Ir (×3); C to 1 Ir (×3); O to 2 Ir"}, "along_the_path": {"before": {"eV_against_the_top_on_the_structures_mesh": -0.74, "parting_C2–C3_Å": 1.47, "bonded": "O to 1 Ir; C to 1 Ir (×2); C to 2 Ir (×2)"}, "top": {"eV_against_the_top_on_the_structures_mesh": 0.0, "parting_C2–C3_Å": 2.01, "bonded": "O to 1 Ir; C to 1 Ir (×2); C to 2 Ir (×2)"}, "after": {"eV_against_the_top_on_the_structures_mesh": -0.3, "parting_C2–C3_Å": 2.66, "bonded": "O to 1 Ir; C to 1 Ir (×2); C to 3 Ir; C to 2 Ir"}}, "at_the_top": {"bonds_to_the_slab_Å": {"O1–Ir(s)": [2.17], "C2–Ir(s)": [2.03], "C3–Ir(s)": [1.92, 2.07], "C4–Ir(s)": [2.07, 2.2], "C5–Ir(s)": [2.29]}, "own_bonds_Å": {"O1–C2": 1.29, "C3–C4": 1.43, "C4–C5": 1.44, "C5–C7": 1.45, "C2–C9": 1.44, "C7–C9": 1.38}, "bader_charge_e": -0.73, "bader_charges_e": {"O1": -1.0, "C2": 0.63, "C3": -0.29, "C4": -0.21, "C5": -0.06, "C7": 0.01, "C9": 0.0}, "work_function_eV": {"clean": 5.81, "with_it": 5.18}, "d_band_centre_of_the_bonded_atoms_when_clean_eV": -2.02, "largest_move_of_a_slab_atom_Å": 0.17, "wavenumbers_cm-1": "347i 117 152 185 279 285 344 394 422 461 518 547 561 669 729 811 860 926 945 1009 1076 1187 1265 1291 1337 1396 1498 3056 3073 3084", "structure_Å": "O1 0.00 0.00 2.08; C2 0.08 -1.28 2.01; C3 -1.43 -2.40 1.27; C4 -1.36 -3.80 1.53; C5 -0.34 -4.37 2.35; H6 -0.44 -5.40 2.70; C7 0.49 -3.49 3.15; H8 1.04 -3.97 3.96; C9 0.57 -2.12 3.08; H10 1.11 -1.58 3.87; Ir(s) 0.05 0.91 0.12; Ir(s) 0.14 -1.82 0.05; Ir(s) -2.77 -1.73 0.09; Ir(s) -2.69 -4.54 0.12; Ir(s) 0.16 -4.58 0.13"}}, "run_times": ["a search for a fragment's poses with the learned potential PET-MAD (90 atoms): 1,134 s on 16 vCPUs (Intel Xeon).", "a search for a step's saddles with the learned potential PET-MAD (90 atoms): 1,571 s on 16 vCPUs (Intel Xeon).", "rev-vdW-DF2 search for a saddle and its ends in our DFT code, with the learned potential PET-MAD choosing the steps (90 atoms): 1,192 s on 16 vCPUs (Intel Xeon).", "rev-vdW-DF2 relaxation of a slab in our DFT code (80 atoms): 58 s on 16 vCPUs (Intel Xeon).", "rev-vdW-DF2 single point on a slab in our DFT code, with a search for lower electronic states, 3 runs (80 to 90 atoms): 29 to 641 s each on 16 vCPUs (AMD EPYC).", "r²SCAN+rVV10 single point on a slab in our DFT code, with a search for lower electronic states, 2 runs (80 to 90 atoms): 193 to 295 s each on 16 vCPUs (AMD EPYC).", "optB88-vdW single point on a slab in our DFT code, with a search for lower electronic states, 2 runs (80 to 90 atoms): 49 to 229 s each on 16 vCPUs (AMD EPYC, Intel Xeon).", "RPBE single point on a slab in our DFT code, with a search for lower electronic states, 2 runs (80 to 90 atoms): 56 to 104 s each on 16 vCPUs (AMD EPYC, Intel Xeon).", "searches for saddles and their ends with a learned potential, and not DFT (90 atoms): 29 s on one shared H100.", "rev-vdW-DF2 force constants of an adsorbate by finite differences in our DFT code, 2 runs (90 atoms): 708 to 1,433 s each on 16 vCPUs (AMD EPYC, Intel Xeon)."]}